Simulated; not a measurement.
{"material": "Fm-3m Al(111) on Pnma Ni₂Si(100)", "family": "joints between two conductors", "design": {"substrate": "Ni2Si", "film": "Al", "fit": 1}, "method": "One abrupt interface between two stoichiometric slabs in vacuum, at 0 K, with the film strained to the substrate. Indices are on the axes of each space group's standard setting. Each crystal was relaxed beforehand in r²SCAN+rVV10 in VASP. The learned potential PET-MAD ranked its faces and endings, and with D3 chose the arrangement, and but for magnetic metals and some other magnets set the film's thinning and inner displacements and each slab's far face, which DFT holds as they are. r²SCAN+rVV10 in our DFT code (PAW, 480 eV, dipole correction) relaxed up to 6 Å on each side of the interface, and the same atoms of each slab alone, for up to three pairs of endings. The values are those of the pair with the highest work of separation less the cost of its two cuts, which is the potential's less what the bare slabs gain in DFT.", "check_against_measurements": {"summary": "The works were compared with published values for 30 pairs. The 6 pairs of solid elements, whose values rest on estimated surface energies, were 0.27 J/m² off (root mean square), but the 24 of a metal on a carbide, nitride or boride, mostly measured as liquid drops and then raised by 28% (the median by which the solid metals' calculated surface energies exceed their liquids' measured surface tensions), were 1.3 J/m² too high on average, and their differences hardly beat predicting none (1.15 against 1.26 J/m²). The work functions of 41 faces, nearly all of elements, were 0.31 eV off, and 0.11 eV too low on average. Works between other compounds, and the distance, are unchecked. About a fifth of the library was added after this comparison: most of its magnets, ordered alloys and semimetals, every crystal of over 24 atoms, and those with Pr, Nd or a noble gas.", "properties": {"work of separation": {"bar": "missed, with an error in a change of 1.18 J/m², against a bar of 0.45 and 1.44 for predicting no change", "least_change_taken_as_resolved": "1.45 J/m²"}, "contact potential": {"bar": "missed, with an error in a change of 0.41 eV, against a bar of 0.30 and 0.82 for predicting no change", "least_change_taken_as_resolved": "0.45 eV"}}}, "warnings": ["Nothing tests whether the two crystals would react, or whether this interface could be grown. Other faces, endings or oxygen contents can give very different values."], "caution": "Some of these results are doubtful; see the notes after them.", "substrate": {"formula": "Ni2Si", "space_group": "Pnma", "lattice_lengths_A": [4.913, 3.698, 6.996], "face": "(100)", "cells_in_the_ending": 1, "outer_planes_before_relaxing": "Ni, Ni at 0.4 Å, NiSi at 1.1 Å, NiSi at 1.7 Å", "bare_work_function_eV": 4.57}, "film": {"formula": "Al", "space_group": "Fm-3m", "lattice_lengths_A": [3.978, 3.978, 3.978], "face": "(111)", "cells_in_the_ending": 1, "outer_planes_before_relaxing": "Al, Al at 2.3 Å", "note": "The lattice lengths are the unstrained crystal's, and the bare levels the strained film's.", "bare_work_function_eV": 4.14}, "fit": "15 cells of Al(111) on 4 of Ni₂Si(100), with [31-4] along [021], in 103.5 Å² and 210 atoms; the film is strained by +1.2% and −0.5% in the plane and −0.1% along its normal", "values": {"work_of_separation_J_per_m2": 3.56, "shortest_distance_across_A": 2.3, "contact_potential_eV": -0.43}, "standard_errors": {}, "definitions": {"work_of_separation_J_per_m2": "The energy to part the interface into two relaxed slabs, with the film still strained.", "shortest_distance_across_A": "The shortest distance between an atom of the substrate and one of the film.", "contact_potential_eV": "The film's work function less the substrate's, on the bare faces that join."}, "search": ["the learned potential PET-MAD, with D3's dispersion, relaxed 30 placings of 3 pairs of endings, and has a work of separation of 3.89 J/m² for this one", "Ni₂Si ends, before relaxing and in one cell of its face, in Ni, Ni at 0.4 Å, NiSi at 1.1 Å, NiSi at 1.7 Å"], "other_endings": ["in the same DFT with Ni₂Si ending in Ni, NiSi at 0.7 Å, NiSi at 1.3 Å, Ni at 2.0 Å, which ranks 0.52 J/m² behind: contact potential −0.69 eV and work of separation 2.95 J/m² (its joined cell's furthest atom, of Al, moved 0.91 Å)", "in the same DFT with Ni₂Si ending in NiSi, NiSi at 0.7 Å, Ni at 1.4 Å, Ni at 1.8 Å, which ranks 0.98 J/m² behind: contact potential −0.49 eV and work of separation 2.59 J/m² (its joined cell's furthest atom, of Al, moved 0.65 Å)"], "bonding": "shortest distance across 2.30 Å (Al–Ni, the film's atom first); contacts within 1.17 times their covalent radii and 0.7 Å of both atoms' shortest: Al–Ni 45.4 per nm² at 2.30–2.82 Å, Al–Si 2.9 per nm² at 2.56–2.65 Å", "structure": {"cell_A": [[7.396, 6.996, 0.0], [-7.396, 6.996, 0.0], [0.0, 0.0, 38.4]], "symbols": "Ni Si Si Ni Ni Ni Ni Si Si Ni Ni Ni Ni Si Si Ni Ni Ni Ni Si Si Ni Ni Ni Ni Si Si Ni Ni Ni Ni Si Si Ni Ni Ni Ni Si Si Ni Ni Ni Ni Si Si Ni Ni Ni Ni Si Si Ni Ni Ni Ni Si Si Ni Ni Ni Ni Si Si Ni Ni Ni Ni Si Si Ni Ni Ni Ni Si Si Ni Ni Ni Ni Si Si Ni Ni Ni Ni Si Si Ni Ni Ni Ni Si Si Ni Ni Ni Ni Si Si Ni Ni Ni Ni Si Si Ni Ni Ni Ni Si Si Ni Ni Ni Ni Si Si Ni Ni Ni Al Al Al Al Al Al Al Al Al Al Al Al Al Al Al Al Al Al Al Al Al Al Al Al Al Al Al Al Al Al Al Al Al Al Al Al Al Al Al Al Al Al Al Al Al Al Al Al Al Al Al Al Al Al Al Al Al Al Al Al Al Al Al Al Al Al Al Al Al Al Al Al Al Al Al Al Al Al Al Al Al Al Al Al Al Al Al Al Al Al", "substrate_atoms": 120, "positions_from_the_learned_potential_A": [[-2.77, 7.45, 7.09], [-2.77, 9.73, 7.18], [6.47, 6.28, 7.56], [-0.92, 10.98, 7.69], [-0.92, 8.61, 8.25], [4.62, 5.44, 8.65], [-2.77, 10.05, 9.45], [-2.77, 7.74, 9.41], [-0.92, 11.26, 9.96], [6.47, 6.56, 10.03], [-0.93, 8.96, 10.74], [4.62, 4.97, 11.15], [-2.77, 7.41, 11.72], [-2.77, 9.7, 11.93], [6.47, 6.2, 12.33], [-0.92, 10.91, 12.52], [-0.94, 8.47, 13.16], [4.62, 5.48, 13.59], [-2.77, 10.05, 14.15], [-2.79, 7.78, 14.36], [-0.95, 11.22, 14.83], [6.46, 6.51, 14.92], [-1.07, 9.03, 15.71], [4.61, 4.76, 16.18], [-2.8, 7.45, 16.69], [-2.84, 9.68, 17.31], [-0.96, 13.02, 17.19], [-0.83, 10.76, 17.67], [-0.61, 8.23, 18.22], [4.54, 4.62, 18.92], [-6.47, 7.45, 7.09], [0.92, 2.73, 7.18], [2.77, 6.28, 7.56], [2.77, 3.98, 7.69], [-4.62, 8.61, 8.25], [0.93, 5.44, 8.65], [0.92, 3.05, 9.45], [-6.47, 7.74, 9.41], [2.77, 4.26, 9.96], [2.77, 6.56, 10.03], [-4.62, 8.96, 10.74], [0.92, 4.97, 11.15], [-6.47, 7.41, 11.72], [0.92, 2.7, 11.93], [2.77, 6.2, 12.33], [2.77, 3.92, 12.52], [-4.63, 8.45, 13.15], [0.94, 5.46, 13.55], [0.93, 3.03, 14.21], [-6.47, 7.73, 14.3], [2.8, 4.25, 14.81], [2.78, 6.53, 14.9], [-4.48, 9.04, 15.62], [0.91, 4.93, 15.96], [-6.48, 7.26, 16.51], [0.89, 2.59, 16.55], [2.72, 6.1, 17.18], [2.56, 3.89, 17.58], [-4.94, 8.46, 17.99], [0.68, 5.57, 18.39], [0.92, 7.45, 7.09], [0.92, 9.73, 7.18], [-4.62, 6.28, 7.56], [2.77, 10.98, 7.69], [2.77, 8.61, 8.25], [0.93, 12.43, 8.65], [0.92, 10.05, 9.45], [0.93, 7.74, 9.41], [2.77, 11.26, 9.96], [-4.62, 6.56, 10.03], [2.77, 8.96, 10.74], [0.92, 11.97, 11.15], [0.92, 7.41, 11.72], [0.92, 9.7, 11.93], [-4.62, 6.2, 12.33], [2.77, 10.91, 12.52], [2.77, 8.47, 13.13], [0.92, 12.46, 13.58], [0.9, 10.0, 14.24], [0.94, 7.73, 14.23], [2.77, 11.23, 14.78], [-4.62, 6.54, 14.93], [2.89, 9.02, 15.57], [0.93, 11.83, 16.0], [0.93, 7.37, 16.45], [0.96, 9.62, 16.72], [-4.57, 6.13, 17.21], [2.82, 10.81, 17.64], [2.71, 8.34, 17.91], [1.0, 12.4, 18.35], [4.62, 7.45, 7.09], [-2.77, 2.73, 7.18], [-0.92, 6.28, 7.56], [-0.92, 3.98, 7.69], [-0.92, 1.61, 8.25], [-2.77, 5.44, 8.65], [-2.77, 3.05, 9.45], [4.62, 7.74, 9.41], [-0.92, 4.26, 9.96], [-0.92, 6.56, 10.03], [-0.93, 1.97, 10.74], [-2.77, 4.97, 11.15], [4.62, 7.41, 11.72], [-2.77, 2.7, 11.93], [-0.92, 6.2, 12.33], [-0.92, 3.92, 12.52], [-0.9, 1.46, 13.13], [-2.79, 5.51, 13.56], [-2.77, 3.06, 14.14], [4.63, 7.75, 14.25], [-0.94, 4.24, 14.81], [-0.93, 6.57, 14.82], [-1.05, 1.97, 15.55], [-2.81, 4.87, 15.99], [4.62, 7.3, 16.52], [4.65, 9.56, 17.1], [-0.95, 6.16, 16.99], [-0.9, 3.82, 17.37], [-0.8, 1.28, 17.94], [-2.6, 5.41, 18.34], [2.82, 10.84, 31.31], [-2.93, 3.84, 28.99], [-3.77, 5.24, 26.7], [2.81, 10.84, 24.41], [-3.03, 3.82, 22.14], [-4.4, 5.09, 19.83], [-2.11, 2.45, 31.31], [-0.47, 2.44, 28.99], [-1.3, 3.84, 26.7], [-2.13, 2.45, 24.41], [-0.44, 2.56, 22.24], [-1.57, 3.94, 19.85], [0.35, 1.05, 31.31], [-5.4, 8.04, 28.99], [1.16, 2.45, 26.7], [0.34, 1.05, 24.41], [-5.4, 8.07, 22.12], [0.74, 3.05, 19.06], [0.35, 9.44, 31.31], [2.0, 9.44, 28.99], [1.16, 10.84, 26.7], [0.34, 9.44, 24.41], [1.93, 9.42, 21.99], [1.03, 10.19, 19.29], [2.82, 8.04, 31.31], [4.46, 8.04, 28.99], [3.63, 9.44, 26.7], [2.81, 8.04, 24.41], [4.39, 7.96, 22.14], [3.59, 9.41, 19.82], [5.29, 6.65, 31.31], [6.93, 6.64, 28.99], [6.09, 8.04, 26.7], [5.27, 6.64, 24.41], [6.91, 6.66, 22.16], [-1.22, 1.35, 20.2], [0.35, 12.24, 31.31], [-5.4, 5.24, 28.99], [-6.23, 6.64, 26.7], [0.34, 12.24, 24.41], [-5.46, 5.26, 22.2], [-6.19, 7.31, 19.68], [-2.11, 8.04, 31.31], [-0.47, 8.04, 28.99], [-1.3, 9.44, 26.7], [-2.13, 8.04, 24.41], [-0.45, 8.02, 22.1], [-1.54, 9.67, 19.87], [0.35, 6.65, 31.31], [2.0, 6.64, 28.99], [1.16, 8.04, 26.7], [0.34, 6.64, 24.41], [2.02, 6.58, 22.14], [1.36, 7.59, 19.71], [2.82, 5.25, 31.31], [4.46, 5.24, 28.99], [3.63, 6.64, 26.7], [2.81, 5.24, 24.41], [4.5, 5.18, 21.59], [4.46, 7.0, 18.93], [-2.11, 10.84, 31.31], [-0.47, 10.84, 28.99], [-1.3, 12.24, 26.7], [-2.13, 10.84, 24.41], [-0.44, 10.81, 22.1], [-0.78, 12.34, 19.83], [-2.11, 5.25, 31.31], [-0.47, 5.24, 28.99], [-1.3, 6.64, 26.7], [-2.13, 5.24, 24.41], [-0.51, 5.23, 22.17], [-0.99, 6.49, 19.91], [0.35, 3.85, 31.31], [2.0, 3.84, 28.99], [1.16, 5.24, 26.7], [0.34, 3.84, 24.41], [1.98, 3.81, 22.12], [2.42, 5.19, 19.84], [-4.58, 9.44, 31.31], [-2.93, 9.44, 28.99], [3.63, 3.84, 26.7], [-4.59, 9.44, 24.41], [-2.92, 9.4, 22.21], [-4.2, 9.74, 19.89], [-4.58, 6.65, 31.31], [-2.93, 6.64, 28.99], [-3.77, 8.04, 26.7], [-4.59, 6.64, 24.41], [-2.98, 6.64, 22.01], [-3.15, 7.53, 19.15]], "relaxed_positions_A": [[-2.77, 7.45, 7.09], [-2.77, 9.73, 7.18], [6.47, 6.28, 7.56], [-0.92, 10.98, 7.69], [-0.92, 8.61, 8.25], [4.62, 5.44, 8.65], [-2.77, 10.05, 9.45], [-2.77, 7.74, 9.41], [-0.92, 11.26, 9.96], [6.47, 6.56, 10.03], [-0.93, 8.96, 10.74], [4.62, 4.97, 11.15], [-2.77, 7.41, 11.72], [-2.77, 9.7, 11.93], [6.47, 6.2, 12.33], [-0.92, 10.91, 12.52], [-0.94, 8.44, 13.19], [4.63, 5.56, 13.63], [-2.76, 10.09, 14.12], [-2.79, 7.84, 14.47], [-0.95, 11.27, 14.8], [6.47, 6.54, 15.01], [-1.08, 9.11, 15.75], [4.62, 4.72, 16.21], [-2.78, 7.44, 16.74], [-2.82, 9.67, 17.41], [-0.98, 13.01, 17.28], [-0.82, 10.76, 17.75], [-0.64, 8.23, 18.26], [4.56, 4.64, 18.96], [-6.47, 7.45, 7.09], [0.92, 2.73, 7.18], [2.77, 6.28, 7.56], [2.77, 3.98, 7.69], [-4.62, 8.61, 8.25], [0.93, 5.44, 8.65], [0.92, 3.05, 9.45], [-6.47, 7.74, 9.41], [2.77, 4.26, 9.96], [2.77, 6.56, 10.03], [-4.62, 8.96, 10.74], [0.92, 4.97, 11.15], [-6.47, 7.41, 11.72], [0.92, 2.7, 11.93], [2.77, 6.2, 12.33], [2.77, 3.92, 12.52], [-4.64, 8.41, 13.2], [0.94, 5.54, 13.59], [0.94, 3.06, 14.22], [-6.47, 7.79, 14.45], [2.8, 4.3, 14.78], [2.78, 6.57, 14.98], [-4.43, 9.16, 15.67], [0.92, 4.91, 16.01], [-6.48, 7.24, 16.63], [0.91, 2.58, 16.63], [2.75, 6.09, 17.24], [2.55, 3.91, 17.67], [-4.87, 8.47, 18.01], [0.71, 5.58, 18.44], [0.92, 7.45, 7.09], [0.92, 9.73, 7.18], [-4.62, 6.28, 7.56], [2.77, 10.98, 7.69], [2.77, 8.61, 8.25], [0.93, 12.43, 8.65], [0.92, 10.05, 9.45], [0.93, 7.74, 9.41], [2.77, 11.26, 9.96], [-4.62, 6.56, 10.03], [2.77, 8.96, 10.74], [0.92, 11.97, 11.15], [0.92, 7.41, 11.72], [0.92, 9.7, 11.93], [-4.62, 6.2, 12.33], [2.77, 10.91, 12.52], [2.77, 8.43, 13.17], [0.93, 12.55, 13.62], [0.9, 10.04, 14.22], [0.93, 7.79, 14.35], [2.77, 11.29, 14.75], [-4.62, 6.58, 15.04], [2.88, 9.11, 15.63], [0.93, 11.8, 16.05], [0.93, 7.36, 16.54], [0.95, 9.61, 16.83], [-4.56, 6.11, 17.3], [2.8, 10.81, 17.72], [2.72, 8.33, 17.98], [0.99, 12.37, 18.41], [4.62, 7.45, 7.09], [-2.77, 2.73, 7.18], [-0.92, 6.28, 7.56], [-0.92, 3.98, 7.69], [-0.92, 1.61, 8.25], [-2.77, 5.44, 8.65], [-2.77, 3.05, 9.45], [4.62, 7.74, 9.41], [-0.92, 4.26, 9.96], [-0.92, 6.56, 10.03], [-0.93, 1.97, 10.74], [-2.77, 4.97, 11.15], [4.62, 7.41, 11.72], [-2.77, 2.7, 11.93], [-0.92, 6.2, 12.33], [-0.92, 3.92, 12.52], [-0.9, 1.42, 13.18], [-2.79, 5.59, 13.61], [-2.78, 3.09, 14.12], [4.63, 7.81, 14.37], [-0.94, 4.29, 14.79], [-0.93, 6.6, 14.91], [-1.06, 2.07, 15.6], [-2.81, 4.82, 16.05], [4.62, 7.31, 16.6], [4.65, 9.57, 17.19], [-0.96, 6.13, 17.07], [-0.87, 3.82, 17.46], [-0.84, 1.29, 17.99], [-2.62, 5.38, 18.42], [2.81, 10.81, 31.47], [-2.94, 3.81, 29.16], [-3.78, 5.21, 26.86], [2.8, 10.81, 24.57], [-3.04, 3.8, 22.26], [-4.42, 5.09, 19.91], [-2.12, 2.41, 31.47], [-0.48, 2.41, 29.16], [-1.31, 3.81, 26.86], [-2.13, 2.41, 24.57], [-0.46, 2.53, 22.37], [-1.56, 3.95, 19.95], [0.35, 1.01, 31.47], [-5.41, 8.01, 29.16], [1.15, 2.41, 26.86], [0.33, 1.01, 24.57], [-5.42, 8.02, 22.21], [0.75, 3.05, 19.14], [0.35, 9.41, 31.47], [1.99, 9.4, 29.16], [1.15, 10.81, 26.86], [0.33, 9.41, 24.57], [1.96, 9.39, 22.11], [1.02, 10.19, 19.4], [2.81, 8.01, 31.47], [4.45, 8.01, 29.16], [3.62, 9.41, 26.86], [2.8, 8.01, 24.57], [4.4, 7.93, 22.22], [3.6, 9.42, 19.89], [5.28, 6.61, 31.47], [6.92, 6.61, 29.16], [6.08, 8.01, 26.86], [5.26, 6.61, 24.57], [6.92, 6.63, 22.29], [-1.16, 1.33, 20.28], [0.35, 12.21, 31.47], [-5.41, 5.21, 29.16], [-6.24, 6.61, 26.86], [0.33, 12.2, 24.57], [-5.45, 5.23, 22.34], [-6.17, 7.32, 19.65], [-2.12, 8.01, 31.47], [-0.48, 8.01, 29.16], [-1.31, 9.41, 26.86], [-2.13, 8.01, 24.57], [-0.45, 7.97, 22.23], [-1.54, 9.66, 19.95], [0.35, 6.61, 31.47], [1.99, 6.61, 29.16], [1.15, 8.01, 26.86], [0.33, 6.61, 24.57], [2.03, 6.55, 22.27], [1.36, 7.6, 19.78], [2.81, 5.21, 31.47], [4.45, 5.21, 29.16], [3.62, 6.61, 26.86], [2.8, 5.21, 24.57], [4.51, 5.12, 21.66], [4.47, 7.02, 19.02], [-2.12, 10.81, 31.47], [-0.48, 10.8, 29.16], [-1.31, 12.2, 26.86], [-2.13, 10.81, 24.57], [-0.44, 10.77, 22.21], [-0.77, 12.33, 19.92], [-2.12, 5.21, 31.47], [-0.48, 5.21, 29.16], [-1.31, 6.61, 26.86], [-2.13, 5.21, 24.57], [-0.54, 5.21, 22.29], [-0.96, 6.47, 19.97], [0.35, 3.81, 31.47], [1.99, 3.81, 29.16], [1.15, 5.21, 26.86], [0.33, 3.81, 24.57], [2.0, 3.77, 22.21], [2.42, 5.2, 19.93], [-4.58, 9.41, 31.47], [-2.94, 9.4, 29.16], [3.62, 3.81, 26.86], [-4.6, 9.41, 24.57], [-2.93, 9.36, 22.31], [-4.18, 9.75, 19.94], [-4.58, 6.61, 31.47], [-2.94, 6.61, 29.16], [-3.78, 8.01, 26.86], [-4.6, 6.61, 24.57], [-2.99, 6.62, 22.15], [-3.14, 7.51, 19.24]], "largest_force_eV_per_A": 0.02}, "notes_on_the_results": {"warnings": ["The joined cell has rearranged, moving an atom of Al in Al by 1.3 Å, and another search could end elsewhere."]}, "run_times": ["structure search with the learned potential PET-MAD and D3 (210 atoms): 328 s on 16 vCPUs (Intel Xeon).", "r²SCAN+rVV10 relaxation of a slab in our DFT code, 7 runs (90 to 210 atoms): 23 to 721 s each on 16 vCPUs (AMD EPYC, Intel Xeon).", "r²SCAN+rVV10 single point of a slab in our DFT code, 7 runs (90 to 210 atoms): 21 to 889 s each on 16 vCPUs (AMD EPYC, Intel Xeon)."]}